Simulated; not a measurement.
{"formula": "SrZnOS", "space_group": "Cmc2_1", "property": "lattice thermal conductivity", "of": {"temperature_K": 300}, "method": {"name": "the phonons' Boltzmann equation with three-phonon, four-phonon and isotope scattering, and wave-like tunnelling between branches, on forces from r²SCAN", "program": "The DFT code, phono3py 4.13 and FourPhonon 1.3, with our own scripts for the force constants", "known_error": "In our test of r²SCAN near 300 K on 44 crystals that are bonded in three dimensions, it lay typically 13% above single crystals' measured values and 50% above polycrystals', and one in ten was off by a factor of 2."}, "notes": ["The crystal is taken as perfectly ordered, and any mixing of its elements on one kind of site, as in a solid solution, would usually lower the conductivity, and greatly if their masses differ widely.", "The conductivity is a mean over directions, for the perfect lattice as it is at 0 K, whether or not that survives to this temperature.", "The force constants were fitted to the forces in 178 randomly displaced supercells, with Born charges found by perturbation theory with r²SCAN.", "The strongest bonds set the cubic forces' share, which says little of a loosely held atom.", "The carriers' medians are weighted by the heat that each mode carries, and that of the free path needn't be the product of the other two. These medians follow whichever modes still carry the heat, so more scattering can raise them.", "Branches are counted from the lowest at each wavevector.", "The phonons' mesh has 1,350 wavevectors, and a listed mode's share of the heat is that of all its equivalent wavevectors together. The modes nearest Γ also stand for the longer waves that the mesh misses, so their shares, and those of the lowest frequencies, depend on the mesh.", "Tunnelling between branches is in the conductivity, and is left out of the shares of the heat and of the medians.", "Wavevectors q are in the reciprocal axes of the conventional cell.", "The remaining notes are on the crystal's structure and ground state.", "The gap in r²SCAN is typically 20 to 30% too narrow, by our tests."], "values": {"conductivity_W_per_m_K": 5.3, "conductivity_by_axis_W_per_m_K": {"a": 5.5, "b": 4.2, "c": 6.1}, "isotopically_pure_conductivity_W_per_m_K": 5.3, "conductivity_in_100_nm_grains_W_per_m_K": 3.6, "conductivity_by_axis_within_one_100_nm_grain_W_per_m_K": {"a": 4.0, "b": 2.5, "c": 4.3}, "frequency_below_which_heat_is_carried_in_100_nm_grains_cm-1": {"50%": 72, "90%": 153}, "percent_of_heat_by_the_lowest_three_branches_in_100_nm_grains": 61, "lattice_thermal_diffusivity_mm2_per_s": 2.8, "isochoric_heat_capacity_MJ_per_m3_K": 1.88, "heat_carriers": {"median_free_path_nm": 29, "median_speed_km_per_s": 2.3, "median_lifetime_ps": 11, "percent_of_heat_capacity_that_carries_half_the_heat": 1.7}, "frequency_below_which_heat_is_carried_cm-1": {"50%": 58, "90%": 130}, "percent_of_heat_by_frequency_cm-1": {"0 to 20": 13, "20 to 40": 17, "40 to 60": 22, "60 to 80": 18, "80 to 100": 14, "100 to 120": 5, "120 to 140": 3, "140 to 160": 2, "160 to 180": 1, "180 to 200": 1, "over 200": 5}, "percent_of_heat_by_branch": {"1": 29, "2": 20, "3": 22, "4": 9, "5": 4, "6": 2, "7 to 24": 13}, "modes_that_carry_the_most_heat": [{"branch": 1, "at": "q = (0, 1/5, 0)", "equivalent_wavevectors": 2, "frequency_cm-1": 13, "speed_km_per_s": 2.7, "lifetime_ps": 340, "percent_of_heat": 2.8}, {"branch": 2, "at": "q = (0, 0, 1/9)", "equivalent_wavevectors": 2, "frequency_cm-1": 14, "speed_km_per_s": 2.3, "lifetime_ps": 220, "percent_of_heat": 2.0}, {"branch": 3, "at": "q = (0, 1/5, 1/9)", "equivalent_wavevectors": 4, "frequency_cm-1": 41, "speed_km_per_s": 5.0, "lifetime_ps": 30, "percent_of_heat": 1.9}, {"branch": 1, "at": "q = (1/15, 1/5, 1/9)", "equivalent_wavevectors": 8, "frequency_cm-1": 24, "speed_km_per_s": 2.4, "lifetime_ps": 75, "percent_of_heat": 1.9}, {"branch": 2, "at": "q = (1/15, 1/5, 0)", "equivalent_wavevectors": 4, "frequency_cm-1": 19, "speed_km_per_s": 2.5, "lifetime_ps": 130, "percent_of_heat": 1.9}, {"branch": 1, "at": "q = (1/15, 1/5, 0)", "equivalent_wavevectors": 4, "frequency_cm-1": 18, "speed_km_per_s": 2.4, "lifetime_ps": 120, "percent_of_heat": 1.7}, {"branch": 1, "at": "q = (1/15, 0, 0)", "equivalent_wavevectors": 2, "frequency_cm-1": 13, "speed_km_per_s": 2.3, "lifetime_ps": 210, "percent_of_heat": 1.7}, {"branch": 1, "at": "q = (0, 0, 1/9)", "equivalent_wavevectors": 2, "frequency_cm-1": 14, "speed_km_per_s": 2.2, "lifetime_ps": 190, "percent_of_heat": 1.5}], "heat_capacity_weighted_anharmonic_linewidth_percent_of_frequency": 1.8, "cubic_forces_at_classical_thermal_displacements_percent_of_harmonic": 21, "four_phonon_percent_of_heat_carrying_phonons_scattering": 7, "tunnelling_percent_of_conductivity": 2}, "structure": {"cell": {"a": 3.917, "b": 13.339, "c": 5.969}, "sites": [["Sr", "4a", 0, 0.1511, 0], ["Zn", "4a", 0, 0.4325, 0.076], ["O", "4a", 0, 0.4454, 0.4052], ["S", "4a", 0, 0.1664, 0.4978]], "relaxed_in": "r²SCAN", "starting_structure": "a calculated one from the Open Quantum Materials Database"}, "ground_state": {"method": "r²SCAN", "program": "dft", "energy_above_hull_meV_per_atom": 9, "magnetic_order": "none"}, "notes_on_the_results": {"notes": ["The conductivity would be 7% higher without four-phonon scattering, and 1% lower in the relaxation-time approximation.", "Our own correction for the longest sound waves, which phono3py's mesh samples poorly, gives 10% of the conductivity.", "The grains' walls are taken to scatter every phonon. The conductivity in grains includes 0.12 W/(m K) of tunnelling, which was calculated again with the walls' scattering added to the modes' widths. The values by axis within one grain include tunnelling.", "By the fitted force constants, the lowest optical mode at Γ is 54 cm⁻¹, moving the atoms mostly along b, with 54% of its kinetic energy on Sr, 28% on Zn and 12% on S; and the lowest mode of the waves that double the cell, at q = (0, 0, 1/2), is 55 cm⁻¹, moving the atoms mostly along b, with 54% of its kinetic energy on Sr, 27% on Zn and 12% on S. A mode can be low because its atoms are heavy, so these shares needn't show which atom is held most loosely.", "A separate calculation of its harmonic spectrum, by frozen waves, found no imaginary mode at its own wavevectors.", "The remaining notes are on the crystal's structure and ground state.", "The crystal lies 9 meV per atom above another structure of this formula, one from OQMD in space group P6_3mc."]}, "run_times": {"this_property": ["Drawing of randomly displaced supercells: 1 s on 4 vCPUs (Intel Xeon).", "r²SCAN single point, 180 runs: from 6 s (24 atoms, 4 k-points) to 51 s (40 atoms, 2×2×2 k-mesh) on 4 vCPUs (Intel Xeon), summing to 62 min.", "r²SCAN single point, 2 runs (40 atoms, 10 k-points): 5 to 13 s each on 16 vCPUs.", "r²SCAN DFPT permittivity and Born charges with their ground state (8 atoms, 60 k-points, further k-points of its own for the field's response): 26 s on 4 vCPUs (Intel Xeon).", "phono3py and FourPhonon, phonon Boltzmann transport with three-phonon scattering and randomly sampled four-phonon processes, after a fit of force constants to given forces (8 atoms, 1,350 three-phonon q-points): 6.4 min on 16 vCPUs (AMD EPYC).", "Together these used 5.9 vCPU-hours."]}}